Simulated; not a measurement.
{"formula": "FeRhAl2", "space_group": "I4/mmm", "property": "magnetic ground state among collinear orders", "method": {"name": "r²SCAN", "program": "dft", "known_error": "On metals of V to Ni other than oxides and halides in our tests, it told rightly whether a magnet has a net moment or is an antiferromagnet in 82 of 96, made strong magnets' net moments 14% too large on average, and gave moments to 13 of 22 that have no magnetic order. Its competing phases and elements may have used any of our builds. Put on one zero, their energies agreed within 0.13 meV per atom in nine of ten, but about one magnetic run in fifty ended in another state."}, "notes": ["The moments are spins alone, and a site's is that within a sphere whose radius is about 0.4 of its atom's shortest bond.", "r²SCAN puts the magnetic metals Cr, Fe and Co too low in energy beside many of their compounds, so one that has been made can seem unstable, most of all where that element is among its competing phases.", "Plain r²SCAN's moments in the antiferromagnetic metals that we tested were about right where the measured ones are large, but 1 to 2 μB too high where those are about 2 μB or less. Plain r²SCAN also gives moments, small or large, to many metals that have no magnetic order."], "caution": "Some of these results are doubtful; see the notes after them.", "structure": {"cell": {"a": 4.042, "c": 6.346}, "sites": [["Fe", "2a", 0, 0, 0], ["Rh", "2b", 0, 0, 0.5], ["Al", "4d", 0, 0.5, 0.25]], "relaxed_in": "r²SCAN", "starting_structure": "a calculated one from the Materials Project"}, "values": {"magnetic_order": "antiferromagnetic", "kind_of_order_is_decided_in_this_method": true, "net_moment_μB_per_formula_unit": 0.0, "site_moments_μB": {"Fe": [2.16, -2.16], "Rh": [0.1, -0.1]}, "list_of_orders": [{"order": "spins opposed in half of the Fe–Fe pairs at 4.20 Å and all at 5.93 Å (1.5 μB on Fe)", "energy_meV_per_magnetic_atom": -122}, {"order": "the ground state's order (spins opposed in 2/3 of the Fe–Fe pairs at 4.20 Å and none at 5.93 Å)", "energy_meV_per_magnetic_atom": -107}, {"order": "spins opposed in 2/3 of the Fe–Fe pairs at 4.20 Å and 1/3 at 5.93 Å", "energy_meV_per_magnetic_atom": -22}, {"order": "parallel spins (0.9 μB on Fe)", "energy_meV_per_magnetic_atom": 0}]}, "ground_state": {"method": "r²SCAN", "program": "dft", "energy_above_hull_meV_per_atom": 30}, "notes_on_the_results": {"notes": ["By their coarse meshes of k-points, the list's energies can be several meV off.", "The crystal's relaxation began in space group Fm-3m with 4 atoms in the primitive cell, and didn't keep that symmetry.", "Spins are parallel out to 4.04 Å, and opposed in all of the Fe–Fe pairs at 4.27 Å and in none at 5.72 Å. The spins form alternating (001) layers, 3.2 Å apart. In the usual cubic axes of the undistorted crystal, they are (100) layers.", "This is the lowest state found from ten collinear starts. The list's distances and energies, per Fe, are from rougher runs with fewer k-points, on one structure from earlier in the search, far from the final one. With the two compared states relaxed and with the full k-points, this state lies 176 meV per Fe below the state without moments. The order that is lowest in the list has no final run to set against this one, so the pattern of the opposed spins is in doubt.", "Parallel spins lie much closer to this order in the list than the final runs imply. So the final difference may be too large for a coupling of the spins."]}}